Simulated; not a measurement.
{"formula": "NbV3Ru2", "space_group": "Cmmm", "property": "optical response and colour of a metal", "method": {"name": "r²SCAN", "program": "dft", "known_error": "In our tests on 21 metals, its reflectance near 633 nm missed the measured one by 4 percentage points in the median, but by 19 to 28 in copper, TiN and AuAl₂, and in an earlier test by 38 in VN."}, "notes": ["The spectrum is that of independent particles, without local fields or spin–orbit coupling. The free electrons' damping isn't calculated, but taken as 0.1 eV. The transitions between bands are smeared by 0.1 eV, and their lifetimes, which would smooth peaks and dips, are left out.", "A reflectance is a flat surface's at normal incidence, and the colour is that of its mirror reflection in daylight. They and ε are means over polarisations. The film is free-standing and has that mean ε, and the sunlight is AM1.5G. The sphere is far smaller than the wavelength, and a value for a range is a mean over photon energy.", "The lowest plasmon is taken as the first energy at which ε₁ rises through zero with an ε₂ under 2, or under 5 if that zero is sharp. The strongest peak of energy loss can lie far higher. Over 8 eV ε₁ often grazes zero, so the plasmon can be many eV wide, and another zero could have counted. Its energy hasn't been tested against measurement."], "values": {"unscreened_plasma_energy_of_free_electrons_eV": 4.6, "least_unscreened_plasma_energy_over_polarisations_eV": 4.15, "polarisation_of_plasmon_and_onset": "along a", "lowest_plasmon_eV": 11.14, "interband_onset_eV": null, "reflectance_percent": {"450 nm": 63, "550 nm": 63, "633 nm": 64, "650 nm": 64}, "permittivity_at_633_nm": {"ε1": -0.97, "ε2": 39}, "interband_ε2": {"0.5 eV": 85, "0.75 eV": 89, "1 eV": 72, "1.25 eV": 50, "1.5 eV": 43, "2 eV": 38, "3 eV": 29, "5 eV": 12}, "plasmonic_quality_−ε1/ε2_at_633_nm": 0.02, "colour_CIELAB": {"L*": 84, "a*": 0, "b*": 0, "C*": 0}, "sunlight_absorbed_by_an_opaque_piece_percent": 33, "daylight_through_a_10_nm_film_percent": 11, "width_of_hyperbolic_range_eV": 0.0, "absorption_of_a_small_sphere_in_water_um2_per_um3": {"400 to 700 nm": 7.9, "700 to 1350 nm": 3.0}, "mean_interband_ε2_from_800_to_2500_nm": 68}, "structure": {"cell": {"a": 4.29, "b": 12.955, "c": 3.017}, "sites": [["Nb", "2a", 0, 0, 0], ["V", "2c", 0.5, 0, 0.5], ["V", "4j", 0, 0.1688, 0.5], ["Ru", "4i", 0, 0.3303, 0]], "relaxed_in": "r²SCAN", "starting_structure": "a calculated one from the Alexandria database"}, "ground_state": {"method": "r²SCAN", "program": "dft", "energy_above_hull_meV_per_atom": 58, "magnetic_order": "none"}, "notes_on_the_results": {"notes": ["The free electrons' plasma energy is 4.60 eV (4.8 along a, 4.1 along b and 4.8 along c). The plasmon is given for light polarised along a, where the crystal conducts best. That polarisation's ε₁ first rises through zero at 0.65 eV, but with an ε₂ of 80 that is too damped to count as a plasmon. The lowest zero that is sharp, or has little loss, is the plasmon at 11.14 eV.", "For light polarised along a, the ε₂ of the transitions between bands is already over 1 at 0.3 eV, the lowest energy that is looked at, so no onset is given. A clear window, in which it stays under 1 just above the plasmon, is looked for only where the plasmon lies under 5 eV.", "At 633 nm, by axis, ε is −3.0 + 39i along a, 0.53 + 37i along b and −0.45 + 41i along c. Depending on the polarisation, it reflects 65% along a, 63% along b and 65% along c, a contrast of 2 points.", "The absorption of a small sphere of it in water has no strong, clear peak between 0.5 and 5 eV, but rises to 35 μm² per μm³ by 5 eV. The sphere's plasmon needs ε₁ near −3.5 and a small ε₂.", "From 1.58 eV to 2.30 eV, ε₁ is negative for one polarisation and positive for another, and that is the widest of several such stretches. But to count as hyperbolic it has to be larger in size than ε₂ in both, and no such range is 0.05 eV wide. Within that stretch it comes nearest at 2.12 eV, where ε is −3.9 + 36i along a, 1.6 + 36i along b and 1.3 + 38i along c."]}, "run_times": {"this_property": ["r²SCAN single point with independent-particle optics (6 atoms, 672 k-points, 336-point k-mesh for the optics, 102 bands, k·p interpolation between the k-points): 85 s on 4 vCPUs (AMD EPYC)."]}}